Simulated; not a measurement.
{"formula": "IrPtZn5", "space_group": "P4/mmm", "property": "relaxed structure and formation energy", "method": {"name": "r²SCAN", "program": "our DFT code", "known_error": "On alloys and other crystals with few anions or none in our tests, it missed measured formation enthalpies by 0.05 eV per atom and volumes by 1.5% on average. Its competing phases and elements may have used any of our builds. Put on one zero, their energies agreed within 0.13 meV per atom in nine of ten, but about one magnetic run in fifty ended in another state."}, "notes": ["A learned potential took the relaxation's first steps, and DFT finished it. No distortion of lower symmetry was looked for, except any that an order of spins or orbitals brings, so the crystal may be unstable against one.", "The values with spin–orbit coupling rest on a further run, with no atom moved. All the others leave it out. In our tests on six compounds, our DFT code and VASP differed by 0.01 eV per atom on average in the coupling's effect on the formation energy.", "The hull is built from a list of measured and predicted phases of these elements, in the same method. Most of those were relaxed by a learned potential and then loosely by DFT, which in a few left the potential's cell as it was.", "In our tests the cohesive energies of 22 transition metals missed by 0.4 eV per atom on average, and a compound carries its elements' errors in proportion.", "The states at the Fermi level are averaged over about 0.1 eV.", "A label such as Zn1 counts that element's sites, in the structure's order.", "The formation energy is relative to fcc Ir, fcc Pt and hcp Zn.", "Our list of phases has no other structure of this formula, so none was compared."], "structure": {"cell": {"a": 4.349, "c": 5.614}, "sites": [["Ir", "1a", 0, 0, 0], ["Pt", "1d", 0.5, 0.5, 0.5], ["Zn", "1b", 0, 0, 0.5], ["Zn", "4i", 0, 0.5, 0.2327]], "relaxed_in": "r²SCAN", "before_relaxation": {"source": "a calculated one from the Alexandria database", "space_group": "P4/mmm", "cell": {"a": 4.412, "c": 5.681}, "sites": [["Ir", "1a", 0, 0, 0], ["Pt", "1d", 0.5, 0.5, 0.5], ["Zn", "1b", 0, 0, 0.5], ["Zn", "4i", 0, 0.5, 0.2323]]}}, "values": {"formation_energy_eV_per_atom": -0.285, "energy_above_hull_meV_per_atom": 100, "cohesive_energy_eV_per_atom": 3.17, "band_gap_eV": 0.0, "states_at_fermi_level_per_eV_per_atom": 0.28, "unenhanced_sommerfeld_coefficient_mJ_per_K2_per_mol_of_atoms": 0.65, "density_g_per_cm3": 11.17, "volume_Å3_per_atom": 15.17, "magnetic_order": "none", "formation_energy_with_spin_orbit_eV_per_atom": -0.264, "band_gap_with_spin_orbit_eV": 0.0, "states_at_fermi_level_with_spin_orbit_per_eV_per_atom": 0.28, "dimensions_of_bonding": 3, "is_polar": false, "nearest_neighbours_Å": {"Ir–Zn": 2.54, "Zn–Zn": 2.61, "Pt–Zn": 2.64}, "neighbours": {"Ir": "10 Zn (8 at 2.54 and 2 at 2.81 Å)", "Pt": "12 Zn (8 at 2.64 and 4 at 3.08 Å) [distorted cuboctahedron]", "Zn1": "8 Zn at 2.64 Å, 2 Ir at 2.81 Å and 4 Pt at 3.08 Å", "Zn2": "2 Ir at 2.54 Å, 8 Zn (3 at 2.61 to 2.64 and 5 at 3.00 to 3.08 Å) and 2 Pt at 2.64 Å"}, "lowest_mixture_of_other_formulas": [{"formula": "Ir4Zn9", "space_group": "I4/mmm", "share_of_atoms": 0.464, "formation_energy_eV_per_atom": -0.305, "structure_is_from": "our own calculations"}, {"formula": "PtZn3", "space_group": "I4/mmm", "share_of_atoms": 0.429, "formation_energy_eV_per_atom": -0.441, "structure_is_from": "the Materials Project"}, {"formula": "PtZn2", "space_group": "Cmcm", "share_of_atoms": 0.107, "formation_energy_eV_per_atom": -0.512, "structure_is_from": "Alexandria"}], "energy_above_that_mixture_meV_per_atom": 100}, "notes_on_the_results": {"notes": ["No lower state came from starting with parallel or opposed spins."]}, "run_times": {"relaxation_and_ground_state": ["The learned potential PET-MAD, first guess at the structure, which DFT may not use (7 atoms): 11 s on 4 vCPUs (AMD EPYC).", "Our DFT code, r²SCAN single point, 11 runs: from 6 s (7 atoms, 288 k-points, light settings) to 18 s (14 atoms, 144 k-points, spin-polarised, light settings) on 4 vCPUs (AMD EPYC), summing to 2.3 min.", "Our DFT code, r²SCAN relaxation (7 atoms, 360 k-points, 4 steps): 10 s on 4 vCPUs (AMD EPYC).", "Our DFT code, r²SCAN single point with band energies (7 atoms, 400 k-points, bands at 207 k-points): 11 s on 4 vCPUs (AMD EPYC).", "Our DFT code, r²SCAN single point with density of states (7 atoms, 245 k-points, 1,960-point k-mesh for the density of states): 11 s on 4 vCPUs (AMD EPYC).", "Our DFT code, r²SCAN+SOC single point with density of states (7 atoms, 245 k-points, 1,960-point k-mesh for the density of states): 16 s on 16 vCPUs (AMD EPYC).", "Together these used 16 vCPU-minutes."]}}